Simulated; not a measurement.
{"formula": "ThWO4(TeO3)", "space_group": "P2_1/c", "property": "lattice thermal conductivity", "of": {"temperature_K": 600}, "method": {"name": "the phonons' Boltzmann equation with three-phonon, four-phonon and isotope scattering, and wave-like tunnelling between branches, on forces from r²SCAN", "program": "The DFT code, phono3py 4.13 and FourPhonon 1.3, with our own scripts for the force constants", "known_error": "In our test of r²SCAN near 300 K on 7 crystals with such strongly damped phonons, it was typically a factor of 1.4 from the measured value, and mostly too low."}, "notes": ["The conductivity is a mean over directions, for the perfect lattice as it is at 0 K, whether or not that survives to this temperature.", "The force constants were fitted to the forces in 70 randomly displaced supercells, with Born charges found by perturbation theory with r²SCAN.", "The strongest bonds set the cubic forces' share, which says little of a loosely held atom.", "The carriers' medians are weighted by the heat that each mode carries, and that of the free path needn't be the product of the other two. These medians follow whichever modes still carry the heat, so more scattering can raise them.", "Branches are counted from the lowest at each wavevector.", "The phonons' mesh has 135 wavevectors, and a listed mode's share of the heat is that of all its equivalent wavevectors together. The modes nearest Γ also stand for the longer waves that the mesh misses, so their shares, and those of the lowest frequencies, depend on the mesh. The four-phonon rates are sampled at random, so the lifetime and share of a mode that is scattered mostly that way can be far off.", "Tunnelling between branches is in the conductivity, and is left out of the shares of the heat and of the medians.", "Wavevectors q are in the reciprocal axes of the conventional cell.", "The vibrations are calculated without spin–orbit coupling, which can shift them with such heavy atoms.", "The remaining notes are on the crystal's structure and ground state.", "In a wide-gap oxide of Ti, V, Nb, Ta, Mo or W, the gap in r²SCAN is typically 0 to 15% below the measured edge of absorption, by our tests."], "caution": "Some of these results are doubtful; see the notes after them.", "values": {"conductivity_W_per_m_K": 1.3, "conductivity_by_axis_W_per_m_K": {"a": 1.8, "b": 1.1, "c": 1.0}, "isotopically_pure_conductivity_W_per_m_K": 1.3, "conductivity_in_100_nm_grains_W_per_m_K": 1.3, "conductivity_by_axis_within_one_100_nm_grain_W_per_m_K": {"a": 1.7, "b": 1.1, "c": 0.96}, "frequency_below_which_heat_is_carried_in_100_nm_grains_cm-1": {"50%": 71, "90%": 499}, "percent_of_heat_by_the_lowest_three_branches_in_100_nm_grains": 33, "lattice_thermal_diffusivity_mm2_per_s": 0.47, "isochoric_heat_capacity_MJ_per_m3_K": 2.8, "heat_carriers": {"median_free_path_nm": 2.1, "median_speed_km_per_s": 1.8, "median_lifetime_ps": 1.7, "percent_of_heat_capacity_that_carries_half_the_heat": 2.2}, "frequency_below_which_heat_is_carried_cm-1": {"50%": 64, "90%": 481}, "percent_of_heat_by_frequency_cm-1": {"0 to 100": 64, "100 to 200": 9, "200 to 300": 8, "300 to 400": 6, "400 to 500": 3, "500 to 600": 1, "600 to 700": 2, "700 to 800": 1, "over 800": 4}, "percent_of_heat_by_branch": {"1": 17, "2": 13, "3": 7, "4": 5, "5": 5, "6": 2, "7 to 120": 51}, "modes_that_carry_the_most_heat": [{"branch": 1, "at": "q = (0, 0, 1/3)", "equivalent_wavevectors": 2, "frequency_cm-1": 15, "speed_km_per_s": 2.1, "lifetime_ps": 30, "percent_of_heat": 3.8}, {"branch": 2, "at": "q = (0, 1/5, 1/3)", "equivalent_wavevectors": 4, "frequency_cm-1": 25, "speed_km_per_s": 2.3, "lifetime_ps": 10, "percent_of_heat": 2.8}, {"branch": 1, "at": "q = (1/9, 0, 0)", "equivalent_wavevectors": 2, "frequency_cm-1": 19, "speed_km_per_s": 2.1, "lifetime_ps": 17, "percent_of_heat": 2.6}, {"branch": 3, "at": "q = (0, 1/5, 0)", "equivalent_wavevectors": 2, "frequency_cm-1": 32, "speed_km_per_s": 3.6, "lifetime_ps": 6.9, "percent_of_heat": 2.6}, {"branch": 1, "at": "q = (0, 1/5, 0)", "equivalent_wavevectors": 2, "frequency_cm-1": 20, "speed_km_per_s": 2.5, "lifetime_ps": 13, "percent_of_heat": 2.3}, {"branch": 1, "at": "q = (0, 1/5, 1/3)", "equivalent_wavevectors": 4, "frequency_cm-1": 21, "speed_km_per_s": 2.0, "lifetime_ps": 11, "percent_of_heat": 2.2}, {"branch": 2, "at": "q = (0, 1/5, 0)", "equivalent_wavevectors": 2, "frequency_cm-1": 21, "speed_km_per_s": 2.6, "lifetime_ps": 10, "percent_of_heat": 2.0}, {"branch": 3, "at": "q = (1/9, 0, 0)", "equivalent_wavevectors": 2, "frequency_cm-1": 38, "speed_km_per_s": 3.8, "lifetime_ps": 3.7, "percent_of_heat": 1.8}], "heat_capacity_weighted_anharmonic_linewidth_percent_of_frequency": 6.4, "cubic_forces_at_classical_thermal_displacements_percent_of_harmonic": 19, "four_phonon_percent_of_heat_carrying_phonons_scattering": 16, "tunnelling_percent_of_conductivity": 48}, "structure": {"cell": {"a": 4.129, "b": 8.567, "c": 15.392, "beta": 92.88}, "sites": [["Th", "4e", 0.0037, 0.1373, 0.2752], ["W", "4e", 0.1046, 0.151, 0.5548], ["Te", "4e", 0.4167, 0.575, 0.6074], ["O", "4e", 0.003, 0.0868, 0.4357], ["O", "4e", 0.0078, 0.096, 0.848], ["O", "4e", 0.0281, 0.1477, 0.0405], ["O", "4e", 0.0374, 0.1366, 0.6758], ["O", "4e", 0.4726, 0.6458, 0.9449], ["O", "4e", 0.4909, 0.7333, 0.1688], ["O", "4e", 0.4934, 0.0699, 0.1991]], "relaxed_in": "r²SCAN", "starting_structure": "a measured one from the Crystallography Open Database"}, "ground_state": {"method": "r²SCAN", "program": "dft", "energy_above_hull_meV_per_atom": 0, "magnetic_order": "none"}, "notes_on_the_results": {"notes": ["The conductivity would be 12% higher without four-phonon scattering, and unchanged in the relaxation-time approximation.", "Our own correction for the longest sound waves, which phono3py's mesh samples poorly, gives 7% of the conductivity.", "The grains' walls are taken to scatter every phonon. The conductivity in grains includes 0.63 W/(m K) of tunnelling, which was calculated again with the walls' scattering added to the modes' widths. The values by axis within one grain include tunnelling.", "Tunnelling isn't calculated again for the mean values without four-phonon scattering and with one isotope of each element, but is held at 0.63 W/(m K).", "By the fitted force constants, the lowest optical mode at Γ is 36 cm⁻¹, moving the atoms mostly along a, with 53% of its kinetic energy on Th, 34% on Te and 11% on O; and the lowest mode of the waves that double the cell, at q = (0, 0, 1/2), is 22 cm⁻¹, moving the atoms mostly along a, with 39% of its kinetic energy on Th, 23% on W, 23% on Te and 16% on O. Under 40 cm⁻¹ the fit can be off by tens of cm⁻¹, and can hide a weak instability. A mode can be low because its atoms are heavy, so these shares needn't show which atom is held most loosely.", "At 600 K its phonons are strongly damped. Heat then also shifts their frequencies, which is left out, and can change the value by a third or more.", "A separate calculation of its harmonic spectrum, by frozen waves, found no imaginary mode at its own wavevectors."]}, "run_times": {"this_property": ["Drawing of randomly displaced supercells: 5 s on 4 vCPUs (Intel Xeon).", "r²SCAN single point, 74 runs: from 9 s (160 atoms, 1 k-point) to 79 s (120 atoms, 2×2×2 k-mesh) on 16 vCPUs, summing to 38 min.", "r²SCAN DFPT permittivity and Born charges with their ground state (40 atoms, 16 k-points, further k-points of its own for the field's response): 80 s on 16 vCPUs (Intel Xeon).", "phono3py and FourPhonon, phonon Boltzmann transport with three-phonon scattering and randomly sampled four-phonon processes, after a fit of force constants to given forces (40 atoms, 135 three-phonon q-points): 19 min on 16 vCPUs (Intel Xeon).", "Together these used 16 vCPU-hours."]}}